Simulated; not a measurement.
{"formula": "CeGdSe4S2", "space_group": "Amm2", "property": "band gap", "method": {"name": "HSE06, without phonons or spin–orbit coupling", "program": "dft", "known_error": "In our tests HSE06 left no gap in two magnets that are measured to have one of about 1 eV or more."}, "notes": ["The calculation keeps the crystal's symmetry, so it could miss a gap that needs orbitals or charges to order, or atoms to pair.", "The remaining notes are on the crystal's structure and ground state.", "r²SCAN leaves the 4f electron of trivalent Ce at the Fermi level, which can make an insulator a metal. A partly filled 4f shell has several states in r²SCAN, and a calculation can end in one that is up to 0.1 eV per atom above the lowest.", "r²SCAN+rVV10 can give a metal moments that are too large, or that the real one lacks, and can choose the wrong order."], "caution": "Some of these results are doubtful; see the notes after them.", "values": {"band_gap_eV": 0.0}, "structure": {"cell": {"a": 3.902, "b": 3.911, "c": 23.746}, "sites": [["Ce", "2a", 0, 0, 0], ["Gd", "2b", 0.5, 0, 0.3481], ["Se", "2a", 0, 0, 0.248], ["Se", "2a", 0, 0, 0.6004], ["Se", "2b", 0.5, 0, 0.1005], ["Se", "2b", 0.5, 0, 0.7482], ["S", "2a", 0, 0, 0.8786], ["S", "2b", 0.5, 0, 0.4693]], "relaxed_in": "r²SCAN+rVV10", "starting_structure": "a calculated one from the Open Quantum Materials Database"}, "ground_state": {"method": "r²SCAN+rVV10", "program": "dft", "energy_above_hull_meV_per_atom": 1, "band_gap_eV": 0.0, "magnetic_order": "ferromagnetic", "kind_of_order_is_decided_in_this_method": false}, "notes_on_the_results": {"notes": ["Neither spin has a gap at the Fermi level in HSE06.", "HSE06's state is the lower of two that were found with the d or f orbitals filled differently, by 3 meV per atom.", "The remaining notes are on the crystal's structure and ground state.", "The magnetic order is undecided, since the lowest states are too close to rank with confidence."]}, "run_times": {"this_property": ["HSE06 single point with band energies, 2 runs (8 atoms, 100 k-points, bands at 10 k-points, spin-polarised): 11 to 12 min each on 16 vCPUs (Intel Xeon).", "PBEsol+U single point, 2 runs (8 atoms, 20 k-points, spin-polarised): 37 to 44 s each on 4 vCPUs (Intel Xeon).", "PBEsol+U search for the lowest filling of the orbitals (8 atoms, 20 k-points, spin-polarised, light settings): 2.2 min on 4 vCPUs (Intel Xeon).", "Together these used 6.4 vCPU-hours."]}}